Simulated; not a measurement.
{"formula": "Sc4NBrCl4", "space_group": "C2/m", "property": "electric field gradients and quadrupole couplings", "method": {"name": "r²SCAN", "program": "dft", "known_error": "These runs use's own PAW data, which differ from the ground state's."}, "notes": ["The gradients are for atoms at rest. Vzz is the tensor's principal value of largest size. A coupling is the size of eQVzz/h, for the isotope's tabulated quadrupole moment Q (Stone, IAEA, INDC(NDS)-0833, 2021). A site's number counts its element's sites in the structure's order."], "caution": "Some of these results are doubtful; see the notes after them.", "values": {"sites": {"Sc1": {"Vzz_1e21_V_per_m2": 1.06, "asymmetry": 0.26, "isotope": "45Sc", "quadrupole_coupling_size_MHz": 5.65, "highest_NQR_line_MHz": 1.2}, "Sc2": {"Vzz_1e21_V_per_m2": 1.16, "asymmetry": 0.44, "isotope": "45Sc", "quadrupole_coupling_size_MHz": 6.18, "highest_NQR_line_MHz": 1.3}, "N": {"Vzz_1e21_V_per_m2": -1.51, "asymmetry": 0.12, "isotope": "14N", "quadrupole_coupling_size_MHz": 0.748, "highest_NQR_line_MHz": 0.584}, "Br": {"Vzz_1e21_V_per_m2": -19.5, "asymmetry": 0.99, "isotope": "79Br", "quadrupole_coupling_size_MHz": 145, "highest_NQR_line_MHz": 83.6}, "Cl1": {"Vzz_1e21_V_per_m2": 4.37, "asymmetry": 0.26, "Vzz_axis": "towards a neighbouring Sc", "isotope": "35Cl", "quadrupole_coupling_size_MHz": 8.64, "highest_NQR_line_MHz": 4.37}, "Cl2": {"Vzz_1e21_V_per_m2": 2.01, "asymmetry": 0.78, "Vzz_axis": "at 60° to its shortest bond (to Sc)", "isotope": "35Cl", "quadrupole_coupling_size_MHz": 3.97, "highest_NQR_line_MHz": 2.17}}}, "structure": {"cell": {"a": 15.857, "b": 3.482, "c": 7.466, "beta": 103.8}, "sites": [["Sc", "4i", 0.1392, 0, 0.0726], ["Sc", "4i", 0.5001, 0, 0.1944], ["N", "2a", 0, 0, 0], ["Br", "2c", 0, 0, 0.5], ["Cl", "4i", 0.331, 0, 0.1606], ["Cl", "4i", 0.3348, 0, 0.672]], "relaxed_in": "r²SCAN", "starting_structure": "a calculated one from the Open Quantum Materials Database"}, "ground_state": {"method": "r²SCAN", "program": "dft", "energy_above_hull_meV_per_atom": 30, "magnetic_order": "none"}, "notes_on_the_results": {"notes": ["By Löwdin's projections in the DFT code, Cl1's p orbital along the axis of Vzz holds 1.79 electrons, and the two across it 1.84 each on average; Cl2's p orbital along the axis of Vzz holds 1.79 electrons, and the two across it 1.82 each on average. These counts move charge from anions to cations, so they compare only between sites with like neighbours, and to about 0.03 electron. In our tests an imbalance of under 0.2 electron followed the gradient poorly.", "At Sc1, Sc2, N and Br, a coarser mesh of k-points may change the gradient by up to a quarter, or by 0.04 × 10²¹ V/m² where it is small.", "Where the asymmetry is near 1, Vzz's sign and axis say little.", "The remaining notes are on the crystal's structure and ground state.", "The ground state's bands, in r²SCAN, touch or overlap only slightly, and that functional can close a real gap."]}, "run_times": {"this_property": ["r²SCAN single point with electric field gradients (10 atoms, 2,112 k-points): 72 s on 16 vCPUs (Intel Xeon).", "r²SCAN single point with electric field gradients on a coarser k-mesh as a check (10 atoms, 972 k-points): 72 s on 4 vCPUs (Intel Xeon).", "r²SCAN single point (10 atoms, 525 k-points): 20 s on 16 vCPUs (Intel Xeon).", "Together these used 29 vCPU-minutes."]}}